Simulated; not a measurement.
{"formula": "Mn3Sn2Ge", "space_group": "P6/mmm", "property": "surface energy and work function", "of": {"face": "(1 0 -1 1)", "terminations": ["2 Mn, with Sn at 1.08 Å beneath it as cut", "Sn, with MnGe at 0.54 Å beneath it as cut"]}, "method": {"name": "r²SCAN on a slab", "program": "dft", "known_error": "In our r²SCAN tests on four faces of Fe and Ni, work functions were 0.25 to 1.0 eV too low, and Fe's mean surface energy matched measurement; other magnets' are untested."}, "notes": ["The slab was started in the crystal's magnetic order, and no other was tried at the face.", "The surface stress is rough: in our test on one face of a metal, it went from 0.8 to 1.9 N/m with the mesh and the thickness.", "The moments are sizes, for each element's outermost atoms, however deep those lie. Each is within a sphere whose radius is about 0.4 of its atom's shortest bond, so a change in that bond at the face changes the value by that alone.", "The cut breaks 17.9 Mn–Sn (2.75 Å), 6.0 Mn–Ge (2.60 Å), 6.0 Mn–Mn (2.60 Å) and 3.0 Sn–Sn (3.00 Å) bonds per nm², for the two new faces together.", "The slab's two sides differ, so its energy and stress are their means, and any pair of numbers is in the order of the terminations.", "The slab is bare and stoichiometric. A learned potential (PET-OMat) chose its cut and starting positions, from which r²SCAN relaxed it, with its middle held. A reconstruction may have been missed, and no other thickness was tried.", "The values leave out spin–orbit coupling.", "The remaining notes are on the crystal's structure and ground state.", "r²SCAN puts grey tin, the reference for Sn, about 0.1 eV per atom too far below white tin, the metal (against the real difference in Mehl et al., arXiv:2010.07168). So a metal's formation energy can be about 0.1 eV too high for each Sn atom, as our fit to measured intermetallics also finds, with a wide scatter. That changes its energy above the hull only where elemental Sn is a competing phase.", "r²SCAN can give a metal moments that are too large, or that the real one lacks, and can choose the wrong order."], "values": {"mean_surface_energy_J_per_m2": 1.16, "work_function_eV": [3.87, 4.67], "mean_tensile_surface_stress_averaged_over_directions_N_per_m": 0.1, "outer_atoms_move_out_from_slab_middle_A": [{"Mn": -0.04}, {"Sn": 0.21}], "moment_within_spheres_of_topmost_atoms_μB": [{"Mn": 3.89}, {"Mn": 3.86}], "their_moment_within_spheres_in_the_crystal_μB": [{"Mn": 2.76}, {"Mn": 2.76}]}, "structure": {"cell": {"a": 5.199, "c": 4.619}, "sites": [["Mn", "3f", 0.5, 0, 0], ["Sn", "2d", "1/3", "2/3", 0.5], ["Ge", "1a", 0, 0, 0]], "relaxed_in": "r²SCAN", "starting_structure": "a calculated one from the Open Quantum Materials Database", "slab": {"atoms": 24, "thickness_A": 12.9, "surface_cell": {"a": 5.2, "b": 6.95, "gamma": 68.1}}}, "ground_state": {"method": "r²SCAN", "program": "dft", "energy_above_hull_meV_per_atom": 91, "magnetic_order": "ferromagnetic"}, "notes_on_the_results": {"notes": ["Another cut of this face gives 1.19 J/m²."]}, "run_times": {"this_property": ["The learned potential PET-OMat, first guess at the structure, which DFT may not use (6 atoms): 16 s on 4 vCPUs (Intel Xeon).", "The learned potential PET-OMat, screening and relaxations of candidate slabs, 3 runs (at most 96 atoms): from 41 s (1 face) to 3.2 min (12 faces) on 16 vCPUs (AMD EPYC), summing to 4.7 min.", "r²SCAN relaxation in a fixed cell (18 atoms, 49 k-points, spin-polarised, cell with vacuum, 4 steps): 83 s on 4 vCPUs (Intel Xeon Platinum 8259CL).", "r²SCAN relaxation in a fixed cell (36 atoms, 28 k-points, spin-polarised, cell with vacuum, 6 steps): 80 s on 16 vCPUs (AMD EPYC).", "r²SCAN single point, 2 runs (spin-polarised): 15 s (6 atoms, 1,815 k-points) and 74 s (18 atoms, 121 k-points, cell with vacuum) on 4 vCPUs (AMD EPYC).", "r²SCAN single point (36 atoms, 66 k-points, spin-polarised, cell with vacuum): 6 s on one H100 GPU.", "r²SCAN single point (12 atoms, 990 k-points, spin-polarised): 85 s on 16 vCPUs (AMD EPYC).", "r²SCAN relaxation in a fixed cell, 3 runs (spin-polarised, cell with vacuum, 5 steps): from 36 s (18 atoms, 56 k-points) to 2.1 min (48 atoms, 21 k-points) on 16 vCPUs (AMD EPYC), summing to 3.7 min.", "r²SCAN single point, 5 runs (spin-polarised): from 71 s (12 atoms, 1,155 k-points) to 2.7 min (48 atoms, 55 k-points, cell with vacuum) on 16 vCPUs, summing to 10 min.", "r²SCAN single point (6 atoms, 1,980 k-points, spin-polarised): 3.6 min on 4 vCPUs (Intel Xeon).", "Together these used 6.1 vCPU-hours and 6 s of an H100.", "These runs were for 5 cuts of its faces together."]}}